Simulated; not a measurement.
{"formula": "Gd2UN4", "space_group": "Pbam", "property": "effective masses", "method": {"name": "r²SCAN without spin–orbit coupling or phonons, as the bare bands' conductivity masses, averaged over each edge's carriers at 300 K", "program": "The DFT code and BoltzTraP2 26.3.1"}, "notes": ["A carrier's mass is the harmonic mean over directions.", "The distance to the next band is the least at one k-point, among the states within 0.1 eV of the edge.", "The moments are held in their order, which a real crystal may have lost at 300 K. Another order, even of nearly the same energy, can halve or double a heavy mass.", "In reality an actinide's 5f bands are much changed by spin–orbit coupling and by correlation, which are left out, so the figures for any edge that is made of them are only a rough guide.", "Coordinates of k are in the reciprocal axes of the conventional cell.", "The remaining notes are on the crystal's structure and ground state.", "In our tests against measurement, r²SCAN bound U₂N₃ too strongly, by 0.12 to 0.15 eV per atom, though it had UN's formation energy right.", "The gap in r²SCAN is typically 20 to 30% too narrow, by our tests.", "With spin–orbit coupling a gap in r²SCAN is usually too narrow, so it needn't be nearer the real one than the gap without.", "r²SCAN can choose the wrong magnetic order, or give one to a crystal that really has none."], "caution": "Some of these results are doubtful; see the notes after them.", "structure": {"cell": {"a": 5.856, "b": 9.808, "c": 3.552}, "sites": [["Gd", "4g", 0.0638, 0.3228, 0], ["U", "2b", 0, 0, 0.5], ["N", "4g", 0.2297, 0.0439, 0], ["N", "4h", 0.1431, 0.808, 0.5]], "relaxed_in": "r²SCAN", "starting_structure": "a guess, made by putting other elements into another crystal's structure, and relaxing or resizing it with learned potentials"}, "values": {"electron_mass_mₑ": 3.3, "electron_masses_by_direction_mₑ": {"along a": 2.3, "along c": 2.4, "along b": 24}, "electron_density_of_states_mass_mₑ": 5.8, "effective_density_of_conduction_states_at_300_K_per_cm3": 3.5e+20, "conduction_bottom_at": "near k = (0.44, 0.46, 0)", "distance_to_the_next_conduction_band_of_its_spin_eV": 0.0, "hole_mass_mₑ": 1.4, "hole_masses_by_direction_mₑ": {"along c": 1.2, "along b": 1.2, "along a": 1.9}, "hole_density_of_states_mass_mₑ": 1.4, "effective_density_of_valence_states_at_300_K_per_cm3": 4.1e+19, "valence_top_at": "zone-boundary point k = (0, 0, 0.5)", "distance_to_the_next_valence_band_of_its_spin_eV": 0.19}, "ground_state": {"method": "r²SCAN", "program": "dft", "energy_above_hull_meV_per_atom": 0, "magnetic_order": "antiferromagnetic"}, "notes_on_the_results": {"notes": ["HSE06 puts the conduction bottom at zone-boundary point k = (0.5, 0.5, 0.5), so the electrons' masses may differ from these.", "The gap of these bands, 1.30 eV, is well under HSE06's, 2.37, so their edges may be other states than the real ones, or have other shapes."], "on_the_method": {"known_error": "We have no test on magnets or on bands as narrow as its electrons', whose masses depend strongly on the functional, and whose real carriers often hop as small polarons."}}, "run_times": {"this_property": ["r²SCAN single point with band energies, 6 runs (14 atoms, 180 k-points, spin-polarised): from 23 s (bands at 1 k-point) to 71 s (bands at 320 k-points) on 16 vCPUs, summing to 4.5 min.", "BoltzTraP2, band interpolation and Boltzmann transport (14 atoms, 14 bands, 549 irreducible k-points): 8 s on 4 vCPUs (AMD EPYC).", "Together these used 72 vCPU-minutes."]}}